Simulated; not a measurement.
{"formula": "Cs2ZnGe3S8", "space_group": "P2_1/c", "property": "relaxed structure and ground state", "method": {"name": "r²SCAN+rVV10", "program": "dft", "in_general": "The crystal is relaxed with density functional theory in a plane-wave PAW code, using r²SCAN+rVV10, with spin. That is r²SCAN, a meta-GGA functional, with the nonlocal rVV10 term for dispersion forces. DFT starts from a learned potential's guess (PET-MAD or PET-OMat) where that lies near the starting structure, and from the starting structure too where the guess goes far. A few collinear magnetic orders are tried wherever a moment survives, and the relaxation keeps the starting symmetry unless such an order lowers it. All this is at 0 K, for perfectly ordered crystals, without zero-point energy, spin–orbit coupling or a Hubbard U."}, "values": {"volume_Å3_per_atom": 27.08, "density_g_per_cm3": 3.53, "formation_energy_eV_per_atom": -0.865, "cohesive_energy_eV_per_atom": 3.72, "band_gap_eV": 2.41, "least_direct_gap_eV": 2.47, "magnetic_order": "none"}, "structure": {"cell": {"a": 7.254, "b": 16.974, "c": 15.147, "beta": 125.58}, "sites": [["Cs", "4e", 0.1738, 0.0588, 0.3909], ["Cs", "4e", 0.2118, 0.6523, 0.4404], ["Zn", "4e", 0.1977, 0.1462, 0.7375], ["Ge", "4e", 0.3107, 0.6467, 0.7697], ["Ge", "4e", 0.4689, 0.0217, 0.1966], ["Ge", "4e", 0.4718, 0.6843, 0.207], ["S", "4e", 0.1984, 0.6453, 0.8757], ["S", "4e", 0.1578, 0.5433, 0.6508], ["S", "4e", 0.157, 0.7501, 0.1521], ["S", "4e", 0.3261, 0.0333, 0.8474], ["S", "4e", 0.317, 0.2358, 0.3357], ["S", "4e", 0.3515, 0.1417, 0.12], ["S", "4e", 0.3463, 0.5638, 0.1297], ["S", "4e", 0.32, 0.1483, 0.6264]], "relaxed_in": "r²SCAN+rVV10", "starting_structure": "a calculated one from the Open Quantum Materials Database", "before_relaxation": {"space_group": "P2_1/c", "cell": {"a": 7.311, "b": 17.079, "c": 14.728, "beta": 116.02}, "sites": [["Cs", "4e", 0.1329, 0.0613, 0.3893], ["Cs", "4e", 0.2206, 0.6509, 0.4546], ["Zn", "4e", 0.2406, 0.1464, 0.743], ["Ge", "4e", 0.2767, 0.6491, 0.7772], ["Ge", "4e", 0.4628, 0.0204, 0.2021], ["Ge", "4e", 0.4766, 0.6847, 0.2061], ["S", "4e", 0.1095, 0.6475, 0.8701], ["S", "4e", 0.1696, 0.5441, 0.6673], ["S", "4e", 0.1764, 0.7418, 0.175], ["S", "4e", 0.3317, 0.0344, 0.8494], ["S", "4e", 0.3411, 0.2457, 0.3546], ["S", "4e", 0.3617, 0.1408, 0.1315], ["S", "4e", 0.3883, 0.5632, 0.1346], ["S", "4e", 0.3928, 0.149, 0.6312]]}}, "notes_on_the_results": {"notes": ["Relaxed Cs₂ZnGe₃S₈: space group P2_1/c, 56 atoms in the primitive cell, 27.08 Å³ per atom, 3.53 g/cm³", "Neighbours: Cs1 has 10 S at 3.43 to 4.08 Å. Cs2 has 10 S at 3.56 to 3.98 Å [1 more S at 4.47 Å]. Zn has 4 S (1 at 2.32, 2 at 2.34 and 1 at 2.35 Å) [ZnS₄ tetrahedron, angles 107 to 114°]. Ge1, Ge2 and Ge3 have 4 S at 2.16 to 2.29 Å [GeS₄ tetrahedron, angles 96 to 117°]. S1 has 1 Ge at 2.18 Å, 1 Zn at 2.34 Å (Ge–S–Zn 107°) and 3 Cs (1 at 3.48, 1 at 3.56 and 1 at 4.08 Å). S2 and S7 have 2 Ge at 2.23 to 2.29 Å (84 to 101° apart) and 3 Cs at 3.60 to 3.98 Å. S3 and S6 have 2 Ge at 2.22 to 2.27 Å (84 to 100° apart) and 2 Cs at 3.63 to 3.86 Å. S4 and S5 have 1 Ge at 2.16 Å, 1 Zn at 2.34 to 2.35 Å (Ge–S–Zn 101 to 103°) and 3 Cs at 3.44 to 3.94 Å. S8 has 1 Ge at 2.18 Å, 1 Zn at 2.32 Å (Ge–S–Zn 108°) and 1 Cs at 3.43 Å. The shortest Ge–Ge distance is 3.03 Å and Zn–Ge 3.49 Å.", "DFT ends in this structure both from the starting structure and from a learned potential's guess.", "Formation energy: −0.865 eV per atom, from bcc Cs (space group Im-3m), hcp Zn (space group P6_3/mmc), Ge (space group Fd-3m) and orthorhombic S₈ (space group Fddd).", "Magnetism: no moments survive from a start with parallel spins.", "Band gap (r²SCAN+rVV10): 2.41 eV, indirect, from a point near k = (0.5, 0, −0.72) to Γ. The least direct gap is 2.47 eV, at Γ. Here k is in the reciprocal axes of the conventional cell."]}, "run_times": {"this_calculation": ["The learned potential PET-MAD, first guess at the structure, which DFT may not use (56 atoms): 15 s on 4 vCPUs (Intel Xeon).", "r²SCAN+rVV10 single point, 3 runs (56 atoms): from 35 s (36 k-points) to 84 s (8 k-points, spin-polarised) on 16 vCPUs, summing to 3.1 min.", "r²SCAN+rVV10 relaxation, 3 runs (56 atoms): from 17 s (6 k-points, 2 steps) to 44 s (8 k-points, 8 steps) on 16 vCPUs (AMD EPYC), summing to 90 s.", "r²SCAN+rVV10 single point with band energies, 3 runs (56 atoms, 8 k-points): from 39 s (bands at 31 k-points) to 1.8 min (bands at 34 k-points) on 16 vCPUs, summing to 3.1 min.", "Together these used 2.1 vCPU-hours."]}}